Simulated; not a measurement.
{"formula": "Rb2LiFeF6", "space_group": "R-3m", "property": "magnetocrystalline anisotropy and orbital moments", "method": {"name": "r²SCAN with spin–orbit coupling, in the projected form, by second variation", "program": "dft", "known_error": "On insulators with first-row d³ or high-spin d⁵ ions in our tests, it missed the measured anisotropy by up to 0.35 meV per magnetic atom. On eight of those in the DFT code, second variation missed by up to 0.13 meV, which was half of that crystal's measured value, and gave the wrong sign for one with a tiny anisotropy. r²SCAN has no unique form for spins that can tilt. On 60 random magnets with small cells, in the DFT code but with older PAW data and coarser k-meshes, the spin–orbit part in its multicollinear form, which we trust less, differed from the projected form's by a median of 21%, and had the other sign for 6. In the projected form, second variation came within 10% of self-consistent runs for 56 of the 58 of those that had both."}, "notes": ["These values belong to the calculated collinear order, which may well not be the real one, and another order would have others.", "In the calculated order, spins are opposed in all of the Fe1–Fe2 pairs at 5.86 Å and in none of the Fe1–Fe1 pairs at 5.87 Å. An element's sites are numbered as they come in the structure. The real crystal's pattern can be another.", "The anisotropy is for 0 K, and includes the dipolar energy. We haven't tested the orbital moments against measurements.", "The remaining notes are on the crystal's structure and ground state.", "In our tests on five chlorides and bromides, the gap in r²SCAN with a U was up to 1.5 eV too narrow. We have tested no fluoride, whose gap may be several eV too narrow.", "r²SCAN+U can choose the wrong magnetic order, or give one to a crystal that really has none."], "caution": "Some of these results are doubtful; see the notes after them.", "structure": {"cell": {"a": 5.869, "c": 28.662}, "sites": [["Rb", "6c", 0, 0, 0.1273], ["Rb", "6c", 0, 0, 0.2836], ["Li", "6c", 0, 0, 0.4038], ["Fe", "3a", 0, 0, 0], ["Fe", "3b", 0, 0, 0.5], ["F", "18h", 0.1502, 0.8498, 0.4585], ["F", "18h", 0.1587, 0.8413, 0.0386]], "relaxed_in": "r²SCAN+U (U = 2.5 eV on Fe)", "starting_structure": "a calculated one from the Materials Project"}, "values": {"anisotropy_constant_MJ_per_m3": -0.057, "anisotropy_energy_meV_per_magnetic_atom": -0.05, "easy_plane_at_right_angles_to": "c", "direction_is_clear_of_the_known_error": false, "orbital_moments_μB": {"spins along c": {"Fe1": 0.012, "Fe2": 0.012}, "spins along a": {"Fe1": 0.012, "Fe2": 0.012}}}, "ground_state": {"method": "r²SCAN+U", "program": "dft", "energy_above_hull_meV_per_atom": 0, "magnetic_order": "ferrimagnetic", "kind_of_order_is_decided_in_this_method": false}, "notes_on_the_results": {"notes": ["Spin–orbit coupling is added to the collinear state by second variation. In r²SCAN the spin moments within atomic spheres are Fe1 4.04, Fe2 −4.00, F1 −0.11, F2 0.10 μB. This calculation leaves out the U, so its moments and gap differ from the ground state's. Without spin–orbit coupling, and on a rough k-mesh, the gap is about 2.4 eV.", "The spins come out lying in the plane at right angles to c. Along c they cost 0.050 meV per magnetic atom more, so K = −0.057 MJ/m³. In our tests on insulators semilocal functionals have missed by as much as this K, so which direction is easiest is in some doubt.", "In meV per magnetic atom, the energy along a less that along c is made of −0.002 from spin–orbit coupling in second variation and −0.048 from the dipolar fields between the atoms (without a sample's shape). Half the change in each element's spin–orbit energy is Rb −0.001, Li +0.000, Fe +0.003, F −0.004. That splits what two elements cause together equally between them, and would add up to the first part if second order were exact.", "Orbital moments are means over a site's atoms, projected on orthogonalised (Löwdin) atomic orbitals, in second variation, and positive where parallel to the atom's spin.", "The dipolar part is summed over the spin density of the run without spin–orbit coupling. It leaves out each atom's field on itself, taking an atom to be all the points that lie nearest to it. With touching spheres as the atoms, it would be −0.050 meV per magnetic atom, in place of −0.048.", "In its projected form, r²SCAN sees the spin density only along the direction that is being tested, so a tilt of the spins away from that direction has no exchange field.", "The finest k-mesh has 256 points, with a smearing of 0.05 eV. The directions are compared by their free energies at that smearing. The PAW data and the cutoff, of 627 eV, are the defaults of the DFT code.", "The remaining notes are on the crystal's structure and ground state.", "The magnetic order is undecided, since the lowest states are too close to rank with confidence. Its opposed Fe moments are equal, as in an antiferromagnet, and it counts as ferrimagnetic only because no symmetry relates their sites."]}, "run_times": {"this_property": ["r²SCAN single point (20 atoms, 32 k-points, spin-polarised): 10 s on 4 vCPUs (Intel Xeon).", "NumPy and SciPy, dipolar sum over the spin density: 15 s on 4 vCPUs (Intel Xeon).", "r²SCAN single point with force-theorem magnetic anisotropy, continued from the converged state, 2 runs (20 atoms, 32 k-points, spin-polarised): 43 s and 89 s (256-point k-mesh for the non-self-consistent bands) on 4 vCPUs (Intel Xeon).", "Together these used 10 vCPU-minutes."]}}